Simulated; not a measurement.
{"formula": "KNaCoCl4", "space_group": "P2_1/m", "property": "effective masses", "method": {"name": "r²SCAN+U+rVV10 without spin–orbit coupling or phonons, as the bare bands' conductivity masses, averaged over each edge's carriers at 300 K", "program": "The DFT code and BoltzTraP2 26.3.1"}, "notes": ["A carrier's mass is the harmonic mean over directions.", "The distance to the next band is the least at one k-point, among the states within 0.1 eV of the edge.", "The masses are averaged over magnetic domains.", "The moments are held in their order, which a real crystal may have lost at 300 K. Another order, even of nearly the same energy, can halve or double a heavy mass.", "Values are capped at 50 mₑ. A heavier mass is only rough, and the interpolation's noise can make it far too light.", "These masses can depend strongly on the U, and with the same U two codes differed by a quarter in one of our tests. Real carriers in such a crystal may hop as small polarons, which are left out.", "The remaining notes are on the crystal's structure and ground state.", "In our tests on five chlorides and bromides, the gap in r²SCAN with a U was up to 1.5 eV too narrow.", "r²SCAN+U+rVV10 can choose the wrong magnetic order, or give one to a crystal that really has none."], "caution": "Some of these results are doubtful; see the notes after them.", "values": {"electron_mass_mₑ": "over 50", "electron_masses_by_direction_mₑ": {"at 12° from c": 45, "along b": "over 50", "at 12° from the normal to the bc plane": "over 50"}, "electron_density_of_states_mass_mₑ": 21, "effective_density_of_conduction_states_at_300_K_per_cm3": 2.4e+21, "distance_to_the_next_conduction_band_of_its_spin_eV": 0.0, "hole_mass_mₑ": 18, "hole_masses_by_direction_mₑ": {"along b": 10, "at 2° from a": 24, "at 2° from the normal to the ab plane": 34}, "hole_density_of_states_mass_mₑ": 13, "effective_density_of_valence_states_at_300_K_per_cm3": 1.1e+21, "distance_to_the_next_valence_band_of_its_spin_eV": 0.0}, "structure": {"cell": {"a": 6.669, "b": 6.83, "c": 8.236, "beta": 107.2}, "sites": [["K", "2e", 0.2544, 0.25, 0.4434], ["Na", "2e", 0.2784, 0.25, 0.9442], ["Co", "2e", 0.7342, 0.25, 0.8233], ["Cl", "2e", 0.9248, 0.25, 0.637], ["Cl", "2e", 0.9525, 0.25, 0.0901], ["Cl", "4f", 0.4992, 0.4978, 0.2273]], "relaxed_in": "r²SCAN+U+rVV10 (U = 2.3 eV on Co)", "starting_structure": "a calculated one from the Alexandria database"}, "ground_state": {"method": "r²SCAN+U+rVV10", "program": "dft", "energy_above_hull_meV_per_atom": 41, "magnetic_order": "antiferromagnetic"}, "notes_on_the_results": {"notes": ["Electrons: 45.3 mₑ at 12° from c, 220 along b and 330 at 12° from the normal to the bc plane, with a harmonic mean of 100. Their density-of-states mass, with all bands and valleys, is 21.1 mₑ. At the edge's own wavevector, the next band of its spin lies 0.04 eV higher. Among the states within 0.1 eV of the edge, that vertical distance falls to zero.", "The magnetic cell is twice as large as the crystal's primitive cell. That folds the bands, so the next band can be the same one, brought from another wavevector."], "on_the_method": {"known_error": "We have no test on magnets or on bands as narrow as its electrons' and holes', whose masses depend strongly on the functional and the U, and whose real carriers often hop as small polarons."}}, "run_times": {"this_property": ["r²SCAN+U+rVV10 single point with band energies, 8 runs (28 atoms, 63 k-points, spin-polarised): from 45 s (bands at 1 k-point) to 5.0 min (bands at 160 k-points) on 16 vCPUs, summing to 20 min.", "BoltzTraP2, band interpolation and Boltzmann transport (28 atoms, 28 bands, 354 irreducible k-points): 9 s on 4 vCPUs (AMD EPYC).", "Together these used 5.4 vCPU-hours."]}}